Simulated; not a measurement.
{"step": "SiCl2F* → SiCl2* + F*", "face": "CoSi₂(110)", "about": "Part of a network of reactions for the thermal atomic layer deposition of CoSi2 on itself. The slab was cut from the crystal at rev-vdW-DF2's lattice (a = 5.349 Å), and is 7.6 Å thick, with its lowest 60% of atoms held and Co and Si outermost. In rev-vdW-DF2 its surface energy is 16% above that of the lowest face that was tried, (111), at chemical potentials midway between those of the film's equilibria with its two neighbouring solids. In rev-vdW-DF2's tests of this slab with Cl, CO and an adatom, a finer k-mesh than the energies' moved an energy of adsorption by up to 0.03 eV (1.8%), a wider cell (where the site was the same) by 0.02 eV (1.3%), and more held layers by 0.03 eV (1.8%), where the percentages are of those energies' mean size.", "method": "Plane-wave PAW DFT in our DFT code. rev-vdW-DF2 made the structures and vibrations, from starts that learned potentials proposed, and r²SCAN+rVV10, optB88-vdW and RPBE are single points on those structures. optB88-vdW is close kin to rev-vdW-DF2, so their agreement shows little, and RPBE has no dispersion, so it binds large fragments too weakly. A star marks what is adsorbed. Each fragment is alone in its cell on a clean face, where a film that grows is crowded and rough. Energies are electronic, with no zero-point energy unless they say so. The slab is Co30Si60, with its lowest 54 atoms held, in a cell of 1.21 nm² by 25 Å, with a dipole correction. Its k-mesh is 2×2 shifted for structures and 3×3 shifted for energies, which are extrapolated from a Gaussian smearing of 0.2 eV. Each energy had a search for lower electronic states. rev-vdW-DF2's also tested for a magnet, and the other methods have spin only where it found one. Wavenumbers are with the slab held still, so by the reduced mass the stretch of a bond to one of its atoms is too low, by up to about half where that atom is much the lighter. Reactants and products are each at their lowest found, and apart, from runs that aren't among those timed here. Atoms count as bonded within 1.22 times the sum of their covalent radii plus 0.1 Å, and hollows of different stacking aren't told apart.", "search": "The learned potential PET-MAD began 18 scans and 40 guesses with the bonds half made, and refined the lowest, which it also tried at 24 other places. Another learned potential climbed from 32 copies of the lowest tops. DFT tried 3 of the lowest paths, and a lower one may exist. Moves between sites and conformers are taken to be faster than the step. One calculator jumped between all these structures, which is the likely cause of any warning on its trajectory's energy.", "known_errors": ["Against 15 barriers of small molecules on Ru, Rh, Ir and NiAl, derived from measurements (three are those of functionals that match molecular beams, one of them RPBE), the mean absolute error was 0.41 eV (46% of the mean size) in rev-vdW-DF2, 0.50 (55%) in r²SCAN+rVV10, 0.35 (39%) in optB88-vdW and 0.16 (18%) in RPBE. On average rev-vdW-DF2 put the 7 from the gas 0.56 eV (77%) too low, the 5 splittings on the surface 0.29 eV (31%) too low and the 3 recombinations 0.28 eV (22%) too high. In rev-vdW-DF2, 29 differences between them of over 0.2 eV (0.87 on average) were 58% off, and 86% had the right sign. So rev-vdW-DF2 missed our pass mark (0.2 eV and 25%, with differences under 50% off and 85% right in sign). RPBE met it. Trends between faces are barely tested. No measured case had a halogen, a precursor or a large ligand, or was on Mo or a silicide.", "A random 162 steps were searched again on PET-MAD alone, about three times as hard and from another seed. In rev-vdW-DF2 its top was over 0.1 eV lower (about 14% of a typical barrier) in 24, and that much higher in 11. Only 10 of the lower ones were converged saddles that lead to the products, and those were at most 0.5 eV lower.", "As a test of the program alone, VASP made r²SCAN+rVV10 single points on the same structures for 1099 steps of smaller fragments without spin. Its barriers differed from our DFT code's by a mean 0.004 eV (0.6% of their mean size), and by at most 0.03."], "outcome": "The top is a saddle that was converged on DFT's forces, with a negative curvature along its mode. DFT relaxations from its two sides gave the structures before and after it. Those could stop at 0.05 eV/Å, so either may be a shelf and no true minimum.", "top_above_the_reactants_eV": {"rev-vdW-DF2": 0.47, "r²SCAN+rVV10": 0.48, "optB88-vdW": 0.46, "RPBE": 0.43, "range": "0.05 eV, 11% of their mean size (0.02 eV without RPBE)"}, "reaction_energy_eV": {"rev-vdW-DF2": 0.29, "r²SCAN+rVV10": 0.29, "optB88-vdW": 0.26, "RPBE": 0.23, "range": "0.06 eV, 22% of their mean size (0.03 eV without RPBE)", "signs": "agree"}, "rates": {"about": "By transition-state theory, at kT/h over the highest in free energy of the top and the two sides, with no tunnelling, diffusion or count of equivalent paths. Where two fragments meet, a constant is per site, and is to be multiplied by both coverages. The adsorbate's atoms vibrate harmonically on a rigid slab, with imaginary modes and those under 50 cm⁻¹ raised to that, which understates the entropy of what is loosely bound.", "°C": [200, 300, 400], "forward": {"rev-vdW-DF2_zero_point_change_to_the_top_eV": -0.02, "rev-vdW-DF2_prefactor_over_the_top_at_300_°C_per_s": "3.7e+12", "log10_rate_constant_per_s": {"rev-vdW-DF2": [7.8, 8.6, 9.2], "r²SCAN+rVV10": [7.7, 8.6, 9.2], "optB88-vdW": [7.9, 8.7, 9.3], "RPBE": [8.2, 9.0, 9.5], "range": [0.5, 0.4, 0.3], "range_without_RPBE": [0.2, 0.1, 0.1]}}, "backward": {"rev-vdW-DF2_zero_point_change_to_the_top_eV": -0.01, "rev-vdW-DF2_prefactor_over_the_top_at_300_°C_per_s": "2.6e+12", "log10_rate_constant_per_s": {"rev-vdW-DF2": [10.5, 10.9, 11.1], "r²SCAN+rVV10": [10.5, 10.8, 11.1], "optB88-vdW": [10.3, 10.7, 11.0], "RPBE": [10.3, 10.7, 11.0], "range": [0.2, 0.2, 0.1], "range_without_RPBE": [0.2, 0.2, 0.1]}}}, "in_rev-vdW-DF2": {"apart": {"SiCl2F*": "Si to 1 Co", "SiCl2*": "Si to 1 Co and 1 Si", "F*": "F to 1 Si"}, "along_the_path": {"before": {"eV_against_the_top_on_the_structures_mesh": -0.42, "parting_F1–Si2_Å": 1.62, "bonded": "Si to 1 Co"}, "top": {"eV_against_the_top_on_the_structures_mesh": 0.0, "parting_F1–Si2_Å": 2.36, "bonded": "F to 1 Si; Si to 1 Co and 1 Si"}, "after": {"eV_against_the_top_on_the_structures_mesh": -0.16, "parting_F1–Si2_Å": 3.86, "bonded": "F to 1 Si; Si to 1 Co and 1 Si"}}, "at_the_top": {"bonds_to_the_slab_Å": {"F1–Si(s)": [1.73], "Si2–Co(s)": [2.14], "Si2–Si(s)": [2.86]}, "own_bonds_Å": {"Si2–Cl3": 2.07, "Si2–Cl4": 2.06}, "bader_charge_e": -0.59, "bader_charges_e": {"F1": -0.88, "Si2": 1.72, "Cl3": -0.72, "Cl4": -0.71}, "work_function_eV": {"clean": 5.09, "with_it": 5.19}, "d_band_centre_of_the_bonded_atoms_when_clean_eV": -1.17, "largest_move_of_a_slab_atom_Å": 0.22, "wavenumbers_cm-1": "93i 32 48 56 120 132 154 205 252 472 520 542", "structure_Å": "F1 0.00 0.00 1.61; Si2 -1.94 1.24 2.12; Cl3 -0.92 2.68 3.19; Cl4 -2.55 -0.10 3.58; Si(s) -0.62 -0.17 0.01; Co(s) -2.46 1.23 0.05"}}, "run_times": ["a search for a fragment's poses with the learned potential PET-MAD (94 atoms): 761 s on 16 vCPUs (AMD EPYC).", "a search for a step's saddles with the learned potential PET-MAD (94 atoms): 1,598 s on 16 vCPUs (Intel Xeon).", "rev-vdW-DF2 search for a saddle and its ends in our DFT code, with the learned potential PET-MAD choosing the steps, 2 runs (94 atoms): 877 to 1,184 s each on 16 vCPUs (Intel Xeon).", "rev-vdW-DF2 relaxation of a slab in our DFT code (90 atoms): 25 s on 16 vCPUs (AMD EPYC).", "rev-vdW-DF2 single point on a slab in our DFT code, with a search for lower electronic states, 3 runs (90 to 94 atoms): 59 to 470 s each on 16 vCPUs (AMD EPYC, Intel Xeon).", "r²SCAN+rVV10 single point on a slab in our DFT code, with a search for lower electronic states, 2 runs (90 to 94 atoms): 132 s each on 16 vCPUs (AMD EPYC).", "optB88-vdW single point on a slab in our DFT code, with a search for lower electronic states, 2 runs (90 to 94 atoms): 126 to 154 s each on 16 vCPUs (Intel Xeon).", "RPBE single point on a slab in our DFT code, with a search for lower electronic states, 2 runs (90 to 94 atoms): 38 to 76 s each on 16 vCPUs (AMD EPYC, Intel Xeon).", "searches for saddles and their ends with a learned potential, and not DFT (94 atoms): 8 s on one shared H100.", "rev-vdW-DF2 force constants of an adsorbate by finite differences in our DFT code (94 atoms): 749 s on 16 vCPUs (Intel Xeon)."]}